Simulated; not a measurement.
{"formula": "AgTeSe", "space_group": "P1", "property": "refractive index and optical absorption", "method": {"name": "r²SCAN+rVV10 by independent particles, moved to HSE06's gap, without excitons, local fields, phonons or spin–orbit coupling", "program": "dft", "known_error": "In our tests on 54 crystals with direct gaps over 1.2 eV, it missed the refractive index measured below the gap by 3% on average, while Abbe numbers were about a quarter too high, and absorption near the edge was often only half the measured."}, "notes": ["Local fields would lower the index and the absorption most for light polarised perpendicular to its layers. In our tests on four layered semiconductors, that index less the one within the layers was 0.2 to 0.6 too high, so a large birefringence may be half the real one, and a small one many times too small or of the wrong sign. If p, d or f levels of Te form a band edge, spin–orbit coupling mixes them, which can brighten a weak or forbidden transition, though not one that parity forbids, and can shrink the spread between polarisations.", "The onsets share the error of HSE06's gap. In our tests on 80 compounds of Cu or Ag, HSE06 missed the measured gap by 0.35 eV on average, and was usually too narrow.", "Coordinates of k are in the reciprocal axes of the conventional cell.", "The remaining notes are on the crystal's structure and ground state.", "r²SCAN+rVV10 puts Cu's and Ag's filled d levels too high, so such a compound's gap is typically 0.6 to 1.1 eV too narrow, and can close."], "caution": "Some of these results are doubtful; see the notes after them.", "values": {"refractive_index_at_long_wavelengths": 3.37, "electronic_permittivity": 11.3, "refractive_index_at_589_nm": 4.07, "refractive_index_at_589_nm_by_polarisation": {"at 26° from a": 3.32, "at 21° from b": 3.74, "at 49° from c": 4.96}, "birefringence_at_long_wavelengths": 0.784, "birefringence_at_589_nm": 1.638, "abbe_number": null, "onset_of_direct_absorption_at_1_per_μm_eV": 0.93, "onset_above_band_gap_eV": 0.16, "onset_of_direct_absorption_at_10_per_μm_eV": 1.57, "direct_absorption_at_589_nm_per_μm": 22, "efficiency_of_an_ideal_solar_cell_0.5_μm_thick_by_direct_absorption_percent": 22.1}, "structure": {"cell": {"a": 6.091, "b": 5.914, "c": 6.514, "alpha": 105.29, "beta": 100.85, "gamma": 120.59}, "sites": [["Ag", "1a", 0, 0, 0], ["Ag", "1a", 0.4094, 0.6968, 0.2391], ["Te", "1a", 0.6636, 0.137, 0.8215], ["Te", "1a", 0.934, 0.4844, 0.3109], ["Se", "1a", 0.2255, 0.7601, 0.8561], ["Se", "1a", 0.9228, 0.924, 0.3716]], "relaxed_in": "r²SCAN+rVV10", "starting_structure": "a calculated one from the Alexandria database"}, "ground_state": {"method": "r²SCAN+rVV10", "program": "dft", "energy_above_hull_meV_per_atom": 110, "magnetic_order": "none"}, "notes_on_the_results": {"notes": ["Every transition is moved up by 0.43 eV, which makes the least direct gap 0.88 eV, as in HSE06. The band gap in HSE06 is 0.77 eV, and without phonons nothing is absorbed between the two.", "The transition across r²SCAN+rVV10's least direct gap, at the zone-boundary point k = (0, 0.5, −0.5), is weak: its Kane energy 2|p|²/m is 0.57 eV, as a mean over polarisations. The first transition at that point whose mean Kane energy is 1 eV or more lies 1.77 eV higher.", "Some polarisation reaches 1 per μm at 0.88 eV, and at 1.38 eV all of them do, a spread of 0.50 eV. The first polarisation lies at 16° from c and the last at 48° from a, 81° apart.", "Up to 8 eV, the mean ε₂, smoothed by 0.1 eV, has peaks of 16 at 2.6 eV and 7.1 at 5.1 eV.", "Light of 589 nm lies above the direct gap, so the index there is the real part of a complex one, which we haven't tested and which can change fast with the wavelength. The mean index rises by 0.0497 from 656 to 486 nm, for an Abbe number of 61.8, which doesn't count, since the crystal absorbs at or near those wavelengths.", "Sunlight (AM1.5G) offers 56.3 mA/cm² above the band gap of 0.77 eV, of which a film 500 nm thick on a mirror, with no reflection at its front, absorbs 49.2 by direct transitions. With only the radiative loss of a perfect absorber with that gap, a film's efficiency would be 22.1%.", "The remaining notes are on the crystal's structure and ground state.", "The crystal's relaxation moved far from the starting structure.", "Another structure of this formula, one from Alexandria in space group R3m, lies 62 meV per atom below the crystal."]}, "run_times": {"this_property": ["HSE06 single point with band energies (6 atoms, 100 k-points, bands at 9 k-points): 39 s on 16 vCPUs (Intel Xeon).", "HSE06 single point (6 atoms, 100 k-points): 31 s on 16 vCPUs (Intel Xeon).", "r²SCAN+rVV10 single point with independent-particle optics (6 atoms, 180 k-points, 45-point k-mesh for the optics, 84 bands, k·p interpolation between the k-points): 1.9 min on 4 vCPUs (Intel Xeon).", "r²SCAN+rVV10 single point with independent-particle optics (6 atoms, 180 k-points, 1 k-point for the optics, 9 empty bands): 1.9 min on 4 vCPUs (Intel Xeon).", "Together these used 34 vCPU-minutes."]}}